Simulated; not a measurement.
{"material": "amorphous SiO₂/largely crystalline HfO₂ with an oxide layer of 50% Nb and 50% Tm", "family": "dipole layers between amorphous silica and largely crystalline hafnia", "design": {"dopant": "Tm", "codopant": "Nb", "share": 50}, "added_cations_1e14_per_cm2": {"Nb": 3.63, "Tm": 3.63}, "method": "Learned potentials made this structure. NEP89 quenched the two films, and PET-MAD relaxed them, and then, with every mass set to 25 u, melted the middle of the stack at 5000 K, held it at 3200 K for 4.5 ps, cooled it to 1400 K in 9 ps and then to 100 K, and relaxed it. r²SCAN in our DFT code at 500 eV (PAW, Γ point, dipole correction) then relaxed it for up to 12 steps, towards 0.12 eV/Å. Atoms tagged 0 stayed where the potentials put them, and those tagged 2 moved as one body. The undoped stacks' and crystalline oxides' values were calculated beforehand in our DFT code, with the same PAW files. A threshold shift is the vacuum step of a blank, which is the same stack with a layer of HfO₂, less this stack's. The learned potential is poor for open 4f shells, so it melted Lu in place of Tm, and only the DFT relaxation tells the two apart. There Tm is trivalent, with its 4f electrons held in the core, so their levels are left out of the gap.", "check_against_measurements": "This method missed its check: for six elements, differences between mean shifts were 0.32 V off, where 0.25 was allowed and predicting no change gives 0.44. That supports a large change's direction, and not its size. The other quantities are unchecked. No measured shift was compared for Nb. No measured shift was compared for Tm.", "limits": "There is no silicon channel, gate metal or fixed charge, and the layer was put at the interface by hand. The potentials have no explicit long-range electrostatics. PET-MAD's energies favour large dipoles more than r²SCAN's do, so it probably exaggerates differences between layers. The slab's free faces can set its gap. The melt's height is fixed by an assumed volume for each oxide, which the added thickness mostly repeats.", "note": "This is one small glass. Its step scatters from glass to glass by 0.6 to 1.2 V, depending on the layer, so only the mean of many is a prediction. A state's shares are as our DFT code divides it among the atoms, and another division would give other shares.", "caution": "Some of these results are doubtful; see the notes after them.", "zero_of_the_shifts": "The blank only adds HfO₂ to HfO₂, which should shift nothing, yet its vacuum step lies 0.26 ± 0.05 V from that of the stack with no layer, for an unknown cause. So the zero of these shifts is unsure by about that much, and those from the blank were mostly more negative than the measured ones. This layer's mean shift is negative from the blank and positive from the stack with no layer, so the calculation doesn't show which way it moves a threshold.", "threshold_shift_of_all_cells_V": {"mean": -0.153, "standard_error": 0.073, "cells": 128, "mean_from_the_stack_with_no_layer": 0.112}, "r2SCAN": {"vacuum_step_hafnia_less_silica_eV": -1.566, "slab_gap_eV": 3.361, "highest_filled_state_shares": {"O": 0.94, "Si": 0.04, "Hf": 0.0, "Tm": 0.01, "Nb": 0.01}, "lowest_empty_state_shares": {"O": 0.33, "Si": 0.01, "Hf": 0.05, "Tm": 0.01, "Nb": 0.6}, "threshold_shift_V": 0.022, "largest_force_left_eV_per_angstrom": 0.12, "dopants": {"Nb": {"effective_coordination_number": 5.16, "oxygen_bond_angstrom": 1.96, "share_of_its_oxygens_on_Si": 0.35, "share_of_its_oxygens_on_Hf": 0.5}, "Tm": {"effective_coordination_number": 5.35, "oxygen_bond_angstrom": 2.244, "share_of_its_oxygens_on_Si": 0.46, "share_of_its_oxygens_on_Hf": 0.38}}, "Si_O_Si_bridges": 40, "oxygens_on_one_Si": 16, "O_O_bonds": 0}, "structure_from_the_learned_potentials": {"cell_angstrom": [10.5, 10.5, 30.0], "elements": "O Si Si Si O O O Si O O O O O O O Si O O Si Si O O Si O O Si O O Si O Si O Si O Si O O O Si O O O O O Si Si O O O Si O O O O Si O O Si O O O O O Si O Si O Si Si Si O O O O O Hf O Hf O O Hf Hf Hf Hf Hf O O O Hf O O O O Hf O Hf O O O O O O O O O O O O O Hf O Hf Hf O Hf Hf O O O O Hf Hf O O O Hf O O Hf O Hf Hf Hf O O O Hf O O O O Hf O O O O Tm Nb O Tm Tm Nb O O O O Tm Nb O O O O O O O Nb O O", "tags": "111010100110101011000100100011101000011111101111011010101000010100111010111121111111212121222221221212221222122122211111211122211122221122122121111111111111111111111111", "positions_angstrom": [[2.24, 6.209, 16.131], [7.56, 9.546, 10.481], [2.261, 6.477, 17.679], [6.634, 8.382, 7.728], [9.874, 9.612, 15.161], [3.826, 2.789, 9.043], [0.945, 8.001, 10.752], [9.465, 2.589, 8.495], [0.504, 2.255, 8.032], [7.113, 9.287, 14.519], [8.844, 4.942, 13.556], [0.215, 10.23, 7.989], [5.451, 7.65, 13.212], [9.564, 5.928, 6.308], [2.443, 3.655, 14.168], [0.152, 10.073, 6.354], [9.917, 0.486, 11.846], [4.54, 1.1, 11.081], [8.408, 1.641, 6.059], [4.251, 2.934, 7.503], [5.741, 6.997, 7.73], [3.154, 7.554, 12.055], [5.97, 5.375, 7.65], [7.142, 5.053, 6.587], [6.796, 9.447, 11.933], [5.689, 0.572, 6.321], [8.088, 7.968, 7.184], [10.138, 7.206, 8.619], [1.034, 0.459, 11.779], [8.384, 1.139, 17.124], [6.03, 4.889, 10.656], [8.391, 1.663, 7.693], [4.071, 2.538, 10.622], [6.766, 9.087, 9.17], [2.854, 0.858, 6.366], [1.548, 0.157, 5.694], [4.211, 0.313, 5.651], [1.402, 0.752, 10.228], [10.009, 7.521, 10.208], [8.025, 7.318, 12.911], [7.336, 5.111, 11.517], [0.894, 7.219, 13.384], [2.834, 3.231, 11.434], [4.683, 4.481, 7.204], [4.785, 10.405, 18.214], [4.441, 6.667, 12.414], [5.022, 6.119, 10.973], [9.477, 2.479, 10.091], [3.076, 2.492, 6.441], [8.865, 1.552, 11.24], [9.556, 6.248, 11.097], [6.43, 4.784, 9.086], [8.942, 8.733, 10.448], [9.149, 4.119, 8.099], [6.868, 8.392, 13.223], [2.651, 0.53, 7.977], [5.039, 2.291, 20.949], [9.586, 7.378, 7.085], [9.504, 0.503, 5.66], [8.792, 3.213, 5.66], [6.974, 1.133, 5.47], [1.476, 1.592, 12.89], [6.045, 9.573, 6.815], [1.809, 3.233, 12.701], [5.433, 1.809, 7.357], [8.686, 4.574, 6.605], [1.591, 9.662, 12.594], [1.621, 8.013, 12.24], [8.5, 5.901, 12.28], [1.196, 0.878, 8.61], [8.154, 2.368, 12.397], [10.424, 8.464, 6.188], [8.46, 2.372, 20.924], [8.184, 9.062, 17.036], [0.057, 1.783, 18.896], [8.86, 5.315, 16.845], [10.122, 1.276, 22.715], [2.002, 0.839, 18.308], [5.686, 9.025, 18.373], [6.805, 3.516, 19.289], [6.698, 1.617, 20.158], [10.118, 3.393, 20.214], [10.155, 6.654, 19.916], [7.621, 8.49, 18.961], [6.622, 5.056, 24.103], [8.837, 5.158, 20.577], [4.873, 9.008, 24.468], [4.447, 7.733, 20.815], [4.873, 7.64, 22.997], [1.321, 1.834, 16.595], [3.117, 3.805, 22.517], [6.621, 6.523, 22.709], [10.125, 3.805, 22.52], [10.121, 5.054, 24.106], [3.119, 1.276, 22.712], [9.952, 2.428, 17.017], [4.869, 3.758, 24.468], [1.374, 9.004, 24.469], [9.817, 6.704, 15.798], [10.12, 6.524, 22.713], [7.908, 10.336, 20.015], [1.374, 3.757, 24.48], [1.371, 0.947, 24.53], [8.371, 0.95, 24.529], [0.75, 6.843, 18.153], [8.368, 6.202, 24.527], [6.628, 3.803, 22.52], [4.872, 0.948, 24.522], [4.74, 4.992, 20.289], [4.872, 2.389, 22.996], [6.629, 9.052, 22.514], [9.868, 9.875, 20.586], [1.371, 7.639, 22.995], [1.37, 6.201, 24.527], [8.372, 7.641, 22.995], [10.133, 8.387, 16.91], [7.184, 1.387, 14.574], [1.132, 9.793, 17.034], [6.6, 6.79, 19.834], [1.201, 7.726, 20.87], [10.122, 10.301, 24.1], [2.841, 8.864, 20.393], [10.072, 4.068, 15.716], [4.43, 1.953, 13.733], [3.123, 6.525, 22.713], [6.624, 10.304, 24.099], [10.124, 9.053, 22.513], [3.154, 7.737, 18.468], [6.87, 4.939, 20.67], [8.744, 7.943, 20.852], [1.371, 2.392, 23.004], [8.374, 2.393, 23.002], [3.121, 10.3, 24.099], [8.377, 3.759, 24.479], [1.379, 2.62, 20.959], [8.685, 6.761, 18.292], [3.12, 5.053, 24.104], [6.625, 1.275, 22.71], [5.771, 1.217, 18.394], [4.873, 6.201, 24.53], [8.375, 9.007, 24.47], [2.758, 4.003, 20.343], [3.121, 9.052, 22.512], [1.292, 10.295, 20.083], [9.64, 4.092, 18.262], [5.537, 5.733, 17.716], [4.951, 3.483, 18.075], [8.146, 3.271, 14.376], [7.709, 0.673, 10.482], [0.847, 5.453, 14.51], [1.055, 0.429, 15.037], [4.75, 6.611, 19.085], [9.859, 8.834, 18.949], [3.741, 10.418, 19.508], [6.415, 3.659, 13.765], [4.223, 5.404, 13.376], [6.073, 1.482, 12.528], [8.239, 0.101, 15.548], [4.578, 3.628, 16.086], [3.688, 0.277, 17.101], [0.597, 4.216, 12.629], [3.052, 5.33, 18.593], [9.626, 1.636, 14.974], [0.968, 5.006, 20.231], [7.589, 3.924, 16.078], [4.426, 3.684, 14.309], [3.057, 2.672, 18.874], [5.416, 3.435, 11.095]]}, "structure_after_r2SCAN": {"cell_angstrom": [10.5, 10.5, 30.0], "elements": "O Si Si Si O O O Si O O O O O O O Si O O Si Si O O Si O O Si O O Si O Si O Si O Si O O O Si O O O O O Si Si O O O Si O O O O Si O O Si O O O O O Si O Si O Si Si Si O O O O O Hf O Hf O O Hf Hf Hf Hf Hf O O O Hf O O O O Hf O Hf O O O O O O O O O O O O O Hf O Hf Hf O Hf Hf O O O O Hf Hf O O O Hf O O Hf O Hf Hf Hf O O O Hf O O O O Hf O O O O Tm Nb O Tm Tm Nb O O O O Tm Nb O O O O O O O Nb O O", "tags": "111010100110101011000100100011101000011111101111011010101000010100111010111121111111212121222221221212221222122122211111211122211122221122122121111111111111111111111111", "positions_angstrom": [[2.242, 6.148, 15.981], [7.559, 9.492, 10.483], [2.24, 6.391, 17.529], [6.634, 8.382, 7.728], [9.847, 9.552, 15.056], [3.826, 2.789, 9.043], [0.952, 8.015, 10.719], [9.465, 2.589, 8.495], [0.504, 2.255, 8.032], [7.074, 9.198, 14.49], [8.881, 4.86, 13.507], [0.215, 10.23, 7.989], [5.435, 7.554, 13.208], [9.564, 5.928, 6.308], [2.418, 3.579, 14.135], [0.152, 10.073, 6.354], [9.925, 0.413, 11.8], [4.562, 1.021, 11.002], [8.408, 1.641, 6.059], [4.251, 2.934, 7.503], [5.741, 6.997, 7.73], [3.173, 7.535, 11.991], [5.97, 5.375, 7.65], [7.142, 5.053, 6.587], [6.772, 9.361, 11.916], [5.689, 0.572, 6.321], [8.088, 7.968, 7.184], [10.138, 7.206, 8.619], [1.042, 0.436, 11.745], [8.384, 1.032, 17.058], [6.043, 4.83, 10.651], [8.391, 1.663, 7.693], [4.107, 2.478, 10.595], [6.766, 9.087, 9.17], [2.854, 0.858, 6.366], [1.548, 0.157, 5.694], [4.211, 0.313, 5.651], [1.422, 0.754, 10.214], [10.018, 7.499, 10.203], [8.016, 7.238, 12.901], [7.369, 5.049, 11.479], [0.916, 7.236, 13.341], [2.89, 3.159, 11.429], [4.683, 4.481, 7.204], [4.766, 10.283, 18.043], [4.421, 6.603, 12.384], [5.032, 6.053, 10.965], [9.472, 2.442, 10.087], [3.076, 2.492, 6.441], [8.871, 1.491, 11.216], [9.585, 6.219, 11.088], [6.43, 4.784, 9.086], [8.935, 8.685, 10.462], [9.149, 4.119, 8.099], [6.847, 8.3, 13.2], [2.651, 0.53, 7.977], [5.042, 2.146, 20.771], [9.586, 7.378, 7.085], [9.504, 0.503, 5.66], [8.792, 3.213, 5.66], [6.974, 1.133, 5.47], [1.428, 1.581, 12.847], [6.045, 9.573, 6.815], [1.824, 3.199, 12.651], [5.433, 1.809, 7.357], [8.686, 4.574, 6.605], [1.64, 9.659, 12.553], [1.649, 8.011, 12.193], [8.521, 5.84, 12.251], [1.196, 0.878, 8.61], [8.161, 2.296, 12.375], [10.424, 8.464, 6.188], [8.467, 2.227, 20.766], [8.167, 8.957, 16.919], [0.024, 1.644, 18.785], [8.873, 5.221, 16.729], [10.115, 1.144, 22.54], [1.991, 0.729, 18.184], [5.663, 8.903, 18.219], [6.828, 3.39, 19.146], [6.709, 1.48, 19.989], [10.107, 3.278, 20.076], [10.143, 6.523, 19.773], [7.597, 8.366, 18.826], [6.615, 4.923, 23.929], [8.814, 5.035, 20.451], [4.867, 8.875, 24.293], [4.436, 7.583, 20.644], [4.867, 7.507, 22.823], [1.294, 1.728, 16.493], [3.111, 3.673, 22.343], [6.615, 6.391, 22.534], [10.119, 3.672, 22.346], [10.115, 4.922, 23.932], [3.113, 1.143, 22.538], [9.933, 2.337, 16.916], [4.862, 3.626, 24.294], [1.368, 8.872, 24.295], [9.8, 6.618, 15.668], [10.114, 6.391, 22.539], [7.881, 10.199, 19.866], [1.367, 3.625, 24.306], [1.364, 0.814, 24.356], [8.365, 0.818, 24.354], [0.727, 6.725, 18.002], [8.362, 6.07, 24.352], [6.622, 3.67, 22.346], [4.866, 0.816, 24.348], [4.733, 4.827, 20.081], [4.866, 2.257, 22.822], [6.623, 8.92, 22.34], [9.858, 9.768, 20.418], [1.364, 7.506, 22.82], [1.364, 6.068, 24.353], [8.366, 7.509, 22.821], [10.112, 8.296, 16.771], [7.154, 1.307, 14.526], [1.129, 9.679, 16.914], [6.578, 6.658, 19.667], [1.202, 7.604, 20.703], [10.115, 10.169, 23.926], [2.837, 8.736, 20.223], [10.102, 3.985, 15.63], [4.412, 1.868, 13.632], [3.117, 6.392, 22.538], [6.618, 10.172, 23.925], [10.117, 8.921, 22.339], [3.146, 7.634, 18.292], [6.853, 4.825, 20.512], [8.73, 7.818, 20.696], [1.364, 2.259, 22.829], [8.367, 2.261, 22.827], [3.114, 10.168, 23.925], [8.37, 3.626, 24.304], [1.376, 2.5, 20.796], [8.677, 6.651, 18.166], [3.114, 4.921, 23.93], [6.619, 1.143, 22.535], [5.748, 1.096, 18.237], [4.867, 6.068, 24.356], [8.369, 8.875, 24.296], [2.741, 3.892, 20.178], [3.114, 8.92, 22.338], [1.292, 10.163, 19.937], [9.658, 4.002, 18.156], [5.543, 5.635, 17.547], [4.962, 3.345, 17.971], [8.138, 3.182, 14.303], [7.697, 0.618, 10.495], [0.84, 5.407, 14.407], [1.066, 0.328, 14.944], [4.736, 6.488, 18.902], [9.843, 8.718, 18.805], [3.736, 10.292, 19.346], [6.402, 3.606, 13.723], [4.146, 5.338, 13.318], [6.077, 1.337, 12.482], [8.213, 0.017, 15.478], [4.578, 3.532, 15.983], [3.667, 0.165, 16.937], [0.66, 4.23, 12.498], [3.022, 5.237, 18.438], [9.584, 1.572, 14.887], [0.959, 4.897, 20.098], [7.623, 3.769, 16.04], [4.414, 3.6, 14.215], [3.036, 2.559, 18.719], [5.453, 3.364, 11.075]]}, "notes_on_the_results": {"known_limit": "Where our DFT code holds a lanthanide's 4f shell in the core, it uses pslibrary's PAW files with an added f projector. That projector was set by agreement with VASP, so a repeat in VASP isn't wholly independent. "}, "run_times": ["melt and quench of 2 cells with the learned potential PET-MAD, 64 runs (168 atoms): 2,195 to 6,364 s each on 4 vCPUs (AMD EPYC, Intel Xeon).", "r²SCAN relaxation in our DFT code, 128 runs (168 atoms): 156 to 834 s each on 16 vCPUs (AMD EPYC, Intel Xeon).", "HSE06 single point in our DFT code, 4 runs (168 atoms): 662 to 961 s each on 16 vCPUs (AMD EPYC)."]}